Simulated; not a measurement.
{"formula": "CuAuSb", "space_group": "F-43m", "property": "relaxed structure and formation energy", "method": {"name": "r²SCAN", "program": "dft", "known_error": "On compounds other than oxides and halides in our tests, it missed measured formation enthalpies by 0.06 eV per atom and volumes by 1.6% on average. Its competing phases and elements may have used any of our builds. Put on one zero, their energies agreed within 0.13 meV per atom in nine of ten, but about one magnetic run in fifty ended in another state."}, "notes": ["A learned potential took the relaxation's first steps, and DFT finished it. No distortion of lower symmetry was looked for, except any that an order of spins or orbitals brings, so the crystal may be unstable against one.", "The values with spin–orbit coupling rest on a further run, with no atom moved. All the others leave it out.", "The hull is built from a list of measured and predicted phases of these elements, in the same method. Most of those were relaxed by a learned potential and then loosely by DFT, which in a few left the potential's cell as it was.", "In our tests the cohesive energies of 22 transition metals missed by 0.4 eV per atom on average, and a compound carries its elements' errors in proportion.", "The states at the Fermi level are averaged over about 0.1 eV.", "The formation energy is relative to fcc Cu, fcc Au and rhombohedral Sb.", "Our list of phases has no other structure of this formula, so none was compared."], "structure": {"cell": {"a": 6.154}, "sites": [["Cu", "4a", 0, 0, 0], ["Au", "4c", 0.25, 0.25, 0.25], ["Sb", "4d", 0.75, 0.75, 0.75]], "relaxed_in": "r²SCAN", "before_relaxation": {"source": "a calculated one from the Alexandria database", "space_group": "F-43m", "cell": {"a": 6.226}, "sites": [["Cu", "4a", 0, 0, 0], ["Au", "4c", 0.25, 0.25, 0.25], ["Sb", "4d", 0.75, 0.75, 0.75]]}}, "values": {"formation_energy_eV_per_atom": 0.025, "energy_above_hull_meV_per_atom": 78, "cohesive_energy_eV_per_atom": 3.26, "band_gap_eV": 0.0, "states_at_fermi_level_per_eV_per_atom": 0.36, "unenhanced_sommerfeld_coefficient_mJ_per_K2_per_mol_of_atoms": 0.85, "density_g_per_cm3": 10.9, "volume_Å3_per_atom": 19.42, "magnetic_order": "none", "formation_energy_with_spin_orbit_eV_per_atom": 0.031, "band_gap_with_spin_orbit_eV": 0.0, "states_at_fermi_level_with_spin_orbit_per_eV_per_atom": 0.36, "dimensions_of_bonding": 3, "is_polar": false, "nearest_neighbours_Å": {"Cu–Au": 2.66, "Cu–Sb": 2.66}, "neighbours": {"Cu": "4 Sb at 2.66 Å and 4 Au at 2.66 Å", "Au": "4 Cu at 2.66 Å and 6 Sb at 3.08 Å", "Sb": "4 Cu at 2.66 Å and 6 Au at 3.08 Å"}, "lowest_mixture_of_other_formulas": [{"formula": "AuSb2", "space_group": "Pa-3", "share_of_atoms": 0.5, "formation_energy_eV_per_atom": -0.059, "structure_is_from": "the Materials Project"}, {"formula": "Cu3Au", "space_group": "Pm-3m", "share_of_atoms": 0.333, "formation_energy_eV_per_atom": -0.041, "structure_is_from": "the Materials Project"}, {"formula": "CuAu", "space_group": "P4/mmm", "share_of_atoms": 0.167, "formation_energy_eV_per_atom": -0.055, "structure_is_from": "the Materials Project"}], "energy_above_that_mixture_meV_per_atom": 78}, "notes_on_the_results": {"notes": ["No lower state came from starting with parallel spins."]}, "run_times": {"relaxation_and_ground_state": ["The learned potential PET-MAD, first guess at the structure, which DFT may not use (3 atoms): 13 s on 4 vCPUs (AMD EPYC).", "r²SCAN single point, 4 runs (3 atoms): from 5 s (6×6×6 k-mesh, spin-polarised) to 6 s (8×8×8 k-mesh, light settings) on 4 vCPUs (Intel Xeon), summing to 21 s.", "r²SCAN relaxation, 2 runs (3 atoms): 9 s (9×9×9 k-mesh, 4 steps) and 21 s (15×15×15 k-mesh, 5 steps) on 4 vCPUs (Intel Xeon).", "r²SCAN single point with band energies (3 atoms, 9×9×9 k-mesh, bands at 132 k-points): 11 s on 4 vCPUs (Intel Xeon).", "r²SCAN single point with density of states (3 atoms, 13×13×13 k-mesh): 14 s on 4 vCPUs (Intel Xeon).", "r²SCAN+SOC single point with density of states (3 atoms, 13×13×13 k-mesh): 32 s on 4 vCPUs (Intel Xeon).", "Together these used 8.1 vCPU-minutes."]}}